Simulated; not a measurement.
{"formula": "AlCrO3", "space_group": "R-3", "property": "electronic permittivity and Born charges", "method": {"name": "HSE06 perturbation theory, with the ions held, on the structure from r²SCAN+U (U = 1 eV on Cr), in its magnetic order", "program": "dft", "known_error": "In our tests of HSE06 on 15 magnetic insulators, beside four in which it gave no value or didn't finish, the electronic permittivity was typically 6% from the measured one, and no crystal's mean error was much over 10%, except in two compounds of Eu, whose values were 20 and 51% too high."}, "notes": ["The indices and the reflectance, at normal incidence, hold well below the gap and above the vibrations, and the polarisability is by Clausius and Mossotti's relation. A single permittivity is a mean over directions, and the single index and the reflectance follow from the mean electronic permittivity. The principal indices are listed lowest first, and the birefringence is their spread.", "Tensors have x along a and y in the plane of a and b, and a Born tensor is that of the atom at its site's listed position, with a row for each direction of the field.", "The structure's stability wasn't tested in HSE06.", "The remaining notes are on the crystal's structure and ground state.", "In our tests on oxides, the gap in r²SCAN with a U missed measured ones by 0.5 eV on average, and was about as often too wide as too narrow.", "r²SCAN+U can choose the wrong magnetic order, or give one to a crystal that really has none."], "structure": {"cell": {"a": 4.856, "c": 13.397}, "sites": [["Cr", "6c", 0, 0, 0.1521], ["Al", "6c", 0, 0, 0.351], ["O", "18f", 0.0102, 0.3104, 0.2533]], "relaxed_in": "r²SCAN+U (U = 1 eV on Cr)", "starting_structure": "a guess, made by putting other elements into a known structure and scaling its cell"}, "values": {"electronic_permittivity": 4.05, "refractive_index": 2.01, "principal_refractive_indices": [1.991, 2.024, 2.024], "birefringence": 0.033, "reflectance_below_the_gap": 0.113, "electronic_polarisability_Å3_per_formula_unit": 5.49, "electronic_permittivity_tensor": [[4.1, 0, 0], [0, 4.1, 0], [0, 0, 3.96]], "born_charges_e": [{"site": "Cr", "mean": 2.98, "tensor": [[3.17, 0.03, 0], [-0.03, 3.17, 0], [0, 0, 2.61]]}, {"site": "Al", "mean": 3.29, "tensor": [[3.08, -0.19, 0], [0.19, 3.08, 0], [0, 0, 3.7]]}, {"site": "O", "mean": -2.09, "tensor": [[-2.13, 0.25, -0.43], [0.15, -2.04, -0.36], [-0.49, -0.39, -2.11]]}]}, "ground_state": {"method": "r²SCAN+U", "program": "dft", "energy_above_hull_meV_per_atom": 12, "magnetic_order": "antiferromagnetic"}, "run_times": {"this_property": ["HSE06 single point (20 atoms, 16 k-points, spin-polarised): 12 s on 16 vCPUs (AMD EPYC).", "HSE06 DFPT permittivity and Born charges with their ground state (20 atoms, 16 k-points, further k-points of its own for the field's response, spin-polarised): 94 s on 16 vCPUs (AMD EPYC).", "Together these used 28 vCPU-minutes."]}}